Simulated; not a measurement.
{"formula": "K2MnCl5", "space_group": "I4mm", "property": "band gap", "method": {"name": "HSE06, without phonons or spin–orbit coupling", "program": "dft", "known_error": "In our tests on 44 magnetic insulators of 3d metals, HSE06 missed the measured gap, mostly an edge of absorption, by 0.7 eV on average, and was usually too wide."}, "notes": ["The least direct gap is taken within one spin.", "Coordinates of k are in the reciprocal axes of the conventional cell.", "The remaining notes are on the crystal's structure and ground state.", "r²SCAN+U+rVV10 can choose the wrong magnetic order, or give one to a crystal that really has none."], "structure": {"cell": {"a": 7.075, "c": 8.922}, "sites": [["K", "4b", 0, 0.5, 0], ["Mn", "2a", 0, 0, 0.2202], ["Cl", "2a", 0, 0, 0.9597], ["Cl", "8c", 0.2273, 0.2273, 0.2575]], "relaxed_in": "r²SCAN+U+rVV10 (U = 1.7 eV on Mn)", "starting_structure": "a calculated one from the Alexandria database"}, "values": {"band_gap_eV": 1.84, "gap_type": "indirect", "valence_top_at": "Γ", "conduction_bottom_at": "zone-boundary point k = (0.5, 0.5, 0.5)", "least_direct_gap_eV": 2.15, "least_direct_gap_at": "zone-boundary point k = (0.5, 0, 0.5)", "sizes_of_the_largest_moments_within_atomic_spheres_μB": {"Mn": 3.68}}, "ground_state": {"method": "r²SCAN+U+rVV10", "program": "dft", "energy_above_hull_meV_per_atom": 47, "band_gap_eV": 0.84, "magnetic_order": "ferromagnetic"}, "notes_on_the_results": {"notes": ["Both edges belong to the majority spin."]}, "run_times": {"this_property": ["HSE06 single point with band energies (8 atoms, 3×3×3 k-mesh, bands at 4 k-points, spin-polarised): 21 s on 16 vCPUs (Intel Xeon)."]}}